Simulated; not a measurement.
{"formula": "AgAuTeSe3", "space_group": "P2_1/m", "property": "point defect", "of": {"defect": "Br on Se's site", "site": ["Se", "4f", 0.0628, 0.0102, 0.2923]}, "method": {"name": "HSE06 supercell at one k-point, with the atoms held where r²SCAN+rVV10 left them after a search in PBEsol, and corrected for its size", "program": "VASP 6.6.1, with our DFT code for the band gap and the permittivities, and pydefect 0.10.1 for the correction", "known_error": "Twenty donors' levels were 0.13 eV from measured ones on average, but the eight deeper than 0.1 eV were 0.3 off and the worst 1.2; those tests had no host whose gap r²SCAN closes."}, "notes": ["A shallow level's depth isn't the hybrid's own, since the model takes its mass and permittivity from the study in r²SCAN.", "The remaining notes are on the crystal's structure and ground state.", "r²SCAN+rVV10 puts Cu's and Ag's filled d levels too high, so such a compound's gap is typically 0.6 to 1.1 eV too narrow, and can close."], "caution": "Some of these results are doubtful; see the notes after them.", "values": {"host_band_gap_eV": 0.22, "stable_charges": [1, 0], "further_charges_may_be_stable": true, "transition_levels": [{"charges": "+1/0", "above_valence_band_eV": 0.2, "below_conduction_band_eV": 0.02, "kind": "shallow donor"}]}, "structure": {"cell": {"a": 4.437, "b": 7.856, "c": 8.646, "beta": 96.69}, "sites": [["Ag", "2e", 0.4893, 0.25, 0.6482], ["Au", "2a", 0, 0, 0], ["Te", "2e", 0.3828, 0.25, 0.9502], ["Se", "2e", 0.3977, 0.25, 0.35], ["Se", "4f", 0.0628, 0.0102, 0.2923]], "relaxed_in": "r²SCAN+rVV10", "starting_structure": "a calculated one, made by putting other elements into a structure from the Materials Project or the Crystallography Open Database and relaxing it with the learned potential PET-OMat"}, "ground_state": {"method": "r²SCAN+rVV10", "program": "our DFT code", "energy_above_hull_meV_per_atom": 36, "magnetic_order": "none"}, "notes_on_the_results": {"notes": ["Charges from +3 to −3 were calculated, in a supercell of 48 atoms whose images lie 11.6 Å apart. There, at one mean-value k-point, away from Γ, VASP relaxed 28 defect structures with PBEsol, and then, with r²SCAN+rVV10, the best at each charge that the defect held. A relaxation stops, often at its first step in the second functional, once it is predicted to gain under 4 meV more in the first or 8 meV in the second, and that gain is counted. One that runs out of steps may have up to 50 meV left. The size correction (after Kumagai and Oba) uses a static permittivity of 11 to 28 by axis, from our DFT code's perturbation theory with r²SCAN. That functional gives this crystal next to no gap, so the permittivity is a rough one, from a coarse k-mesh that avoids the points of high symmetry, and with the response to a field in HSE06. Of two sites it is on the one that is lowest at a charge of +1, by 0.00 eV in PBEsol. Its other charges were started only there, and on another site its levels may differ.", "VASP then ran HSE06 on three of the defect's structures and on the perfect cell, with the atoms held. Those are the states that were stable in r²SCAN or might become so, and the hybrid hasn't tested any other charge. The valence-band top is the perfect cell's highest level, moved by r²SCAN's step from its k-point to the true top, and the gap of 0.2 eV is HSE06's by our DFT code. Spin–orbit coupling is left out, and may narrow that gap by up to a few tenths of an eV.", "As the Fermi level rises through the gap, the defect's charge goes from +1 to 0. (+1/0) is shallow: no deeper state of its electron was found, and a hydrogen-like model with a calculated band mass of 0.39 free-electron masses binds it by roughly 0.02 eV. No negative state was found to be stable in the gap (though the crossing (+1/−1) lies only 0.25 eV inside the conduction band).", "Counting from the valence-band top, the study from r²SCAN+rVV10's energies, in the same gap, has (+1/0) shallow, about 0.02 eV from the conduction-band bottom by a hydrogen-like model.", "At a charge of +1, it has 1 Au at 2.56 Å and 1 Se at 2.94 Å, where Se had 1 Se at 2.42 Å, 1 Au at 2.51 Å and 1 Ag at 2.86 Å (of which 1 Ag is now 3.16 Å away).", "At a charge of −1 the extra electrons spread widely from each of the search's usual starting structures that settled in PBEsol, whose conduction band lies too low. So four distorted starting structures were relaxed again at a k-point where that band lies 0.17 eV higher. The lowest structure that kept those electrons localised gave no such state back at the usual k-point, with its atoms held. A DX centre isn't ruled out.", "With so narrow a gap in r²SCAN the bands are far from parabolic, so the band mass is rough, and so is a shallow level's depth. Only the nearest neighbours are listed, so longer bonds may be left out.", "In r²SCAN+rVV10 the crystal's bands meet or nearly do, so its step to the valence-band top is rough."]}, "run_times": {"this_property": ["Our DFT code, r²SCAN single point, 2 runs (12 atoms): 9 s (45 k-points) and 44 s (300 k-points) on 4 vCPUs (Intel Xeon 6975P-C).", "Our DFT code, r²SCAN single point with band energies, 3 runs (12 atoms): from 22 s (160 k-points, bands at 10 k-points) to 40 s (160 k-points, bands at 248 k-points) on 4 vCPUs, summing to 85 s.", "Our DFT code, HSE06 single point with band energies (12 atoms, 54 k-points, bands at 7 k-points): 5.2 min on 16 vCPUs (Intel Xeon Platinum 8488C).", "Our DFT code, HSE06 single point (12 atoms, 54 k-points): 3.8 min on 16 vCPUs (AMD EPYC).", "Our DFT code, r²SCAN DFPT permittivity and Born charges with their ground state, stopped by an error (12 atoms, 45 k-points): 6.9 min on 16 vCPUs (Intel Xeon).", "Our DFT code, HSE06 DFPT permittivity and Born charges with their ground state (12 atoms, 45 k-points): 31 min on 32 vCPUs (AMD EPYC).", "Our DFT code, r²SCAN DFPT Γ-point phonons with their ground state (12 atoms, 45 k-points): 69 min on 4 vCPUs (Intel Xeon 6975P-C).", "pydefect, finite-size charge corrections, 35 runs: 1 to 4 s each on 4 vCPUs, summing to 73 s.", "Its runs, timed or not, include those on the perfect crystal, and the semilocal search for the defect's structures."]}}